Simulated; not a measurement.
{"formula": "IrBiP", "space_group": "P2_1/c", "property": "Seebeck coefficient against doping and temperature", "of": {"carriers": "electrons"}, "method": {"name": "Boltzmann equation at a constant relaxation time, on r²SCAN's bands with spin–orbit coupling", "program": "The DFT code and BoltzTraP2 26.3.1", "known_error": "In our tests on 18 doped crystals with gaps under 1 eV in r²SCAN, it missed 76 measured coefficients by 24 μV/K in the median, and nine in ten by under 100."}, "notes": ["BoltzTraP2 interpolated the bands from 551 k-points that symmetry leaves distinct, and misses further points near the edges by about 3 meV.", "Each mass is that of one parabolic band with as many electrons and the same conductivity or Seebeck coefficient. Those are of the electrons alone, and count the undoped crystal's own among them.", "The values without an axis are for grains of all orientations side by side. In so low a symmetry the axes are the conductivity's principal ones, which are found anew at each doping and temperature.", "While one sign of carrier conducts, the coefficient depends on how the relaxation time changes with energy, and not on its length. The second set of values has scattering in proportion to the density of states, which in doped crystals missed measurements by more, nearly always falling short, and sometimes had the wrong sign.", "Doping only moves the Fermi level in the static crystal's bands, which is crude at 10²¹ per cm³. Phonon drag and polarons are left out, and whether the crystal can be so doped or so heated isn't calculated.", "The remaining notes are on the crystal's structure and ground state.", "Without spin–orbit coupling, the gap in r²SCAN of a compound of Pb, Bi or Po can be far wider than the real one, as it is in PbTe and Bi₂Te₃."], "caution": "Some of these results are doubtful; see the notes after them.", "values": {"net_doping_per_cm3": [1e+18, 1e+19, 1e+20, 1e+21], "seebeck_coefficient_microvolt_per_K": {"300 K": [-390, -296, -112, -39], "600 K": [3, -139, -187, -72], "900 K": [-9, -39, -183, -102]}, "seebeck_coefficient_with_scattering_by_density_of_states_microvolt_per_K": {"300 K": [-399, -273, -86, 3], "600 K": [-112, -191, -136, 1], "900 K": [-93, -108, -142, -16]}, "seebeck_coefficient_by_axis_microvolt_per_K": {"best conducting": {"300 K": [-435, -305, -120, -36], "600 K": [112, -225, -192, -67], "900 K": [90, -140, -209, -95]}, "second": {"300 K": [-357, -285, -99, -44], "600 K": [-124, -53, -171, -76], "900 K": [-118, 59, -146, -107]}, "third": {"300 K": [-346, -294, -120, -40], "600 K": [23, -107, -200, -76], "900 K": [9, -21, -179, -112]}}, "conductivity_over_relaxation_time_1e18_per_ohm_m_s": {"300 K": [0.065, 0.56, 5.7, 50], "600 K": [0.97, 1.1, 5.6, 46], "900 K": [3.6, 3.7, 6.2, 40]}, "conductivity_over_relaxation_time_by_axis_1e18_per_ohm_m_s": {"best conducting": {"300 K": [0.088, 0.78, 8.5, 75], "600 K": [1.2, 1.5, 8.5, 69], "900 K": [4.3, 4.5, 9.0, 60]}, "second": {"300 K": [0.075, 0.63, 5.8, 44], "600 K": [1.1, 1.2, 5.3, 40], "900 K": [4.3, 4.2, 5.9, 36]}, "third": {"300 K": [0.033, 0.27, 2.7, 30], "600 K": [0.57, 0.62, 2.9, 28], "900 K": [2.3, 2.3, 3.6, 25]}}, "undoped_seebeck_coefficient_microvolt_per_K": {"300 K": 56, "600 K": 22, "900 K": -5}, "undoped_seebeck_coefficient_with_scattering_by_density_of_states_microvolt_per_K": {"300 K": -76, "600 K": -99, "900 K": -91}, "undoped_seebeck_coefficient_by_axis_microvolt_per_K": {"best conducting": {"300 K": 196, "600 K": 130, "900 K": 94}, "second": {"300 K": -105, "600 K": -107, "900 K": -115}, "third": {"300 K": 27, "600 K": 40, "900 K": 12}}, "undoped_conductivity_over_relaxation_time_1e18_per_ohm_m_s": {"300 K": 0.035, "600 K": 0.97, "900 K": 3.6}, "undoped_conductivity_over_relaxation_time_by_axis_1e18_per_ohm_m_s": {"best conducting": {"300 K": 0.048, "600 K": 1.2, "900 K": 4.3}, "second": {"300 K": 0.038, "600 K": 1.1, "900 K": 4.3}, "third": {"300 K": 0.019, "600 K": 0.57, "900 K": 2.3}}, "undoped_carriers_of_each_sign_per_cm3": {"300 K": 2.9e+17, "600 K": 8.7e+18, "900 K": 3.8e+19}, "fermi_level_above_the_conduction_band_bottom_eV": {"300 K": [-0.09, -0.02, 0.07, 0.32], "600 K": [-0.11, -0.08, 0.04, 0.3], "900 K": [-0.09, -0.09, 0.0, 0.27]}, "conductivity_mass_in_electron_masses": {"300 K": [0.51, 0.51, 0.5, 0.56], "600 K": [0.51, 0.51, 0.51, 0.62], "900 K": [0.54, 0.54, 0.55, 0.7]}, "seebeck_mass_in_electron_masses": {"300 K": [1.0, 0.99, 0.89, 1.3], "600 K": [0.96, 0.96, 0.96, 1.2], "900 K": [1.0, 1.0, 1.0, 1.2]}, "highest_power_factor_over_relaxation_time_1e10_W_per_m_K2_s": {"300 K": 8.1, "600 K": 26, "900 K": 44}, "doping_at_that_power_factor_per_cm3": {"300 K": 7e+20, "600 K": 6e+20, "900 K": 6e+20}, "seebeck_coefficient_at_that_power_factor_microvolt_per_K": {"300 K": -46, "600 K": -93, "900 K": -125}, "with_a_coefficient_of_at_least_100_microvolt_per_K": {"highest_power_factor_over_relaxation_time_1e10_W_per_m_K2_s": {"300 K": 7.5, "600 K": 25}, "doping_at_that_power_factor_per_cm3": {"300 K": 6e+19, "600 K": 5e+20}, "seebeck_coefficient_at_that_power_factor_microvolt_per_K": {"300 K": -149, "600 K": -101}}, "gap_of_these_bands_eV": 0.24}, "structure": {"cell": {"a": 6.415, "b": 6.31, "c": 6.387, "beta": 112.63}, "sites": [["Ir", "4e", 0.1953, 0.0253, 0.2001], ["Bi", "4e", 0.3444, 0.6243, 0.1426], ["P", "4e", 0.1435, 0.14, 0.8321]], "relaxed_in": "r²SCAN", "starting_structure": "a calculated one from the Open Quantum Materials Database"}, "ground_state": {"method": "r²SCAN", "program": "dft", "energy_above_hull_meV_per_atom": 9, "magnetic_order": "none"}, "notes_on_the_results": {"notes": ["The undoped crystal's own electrons and holes change the coefficient by 10 μV/K or more up to 10¹⁸ per cm³ at 300 K, up to 10¹⁹ at 600 K and up to 10²⁰ at 900 K, and the second set's often at heavier doping and lower temperature too. Those values, of which some even have their sign reversed, hang on the gap, and on giving electrons and holes the same relaxation time. r²SCAN usually makes a gap too narrow. HSE06 gives these bands a gap of 0.44 eV.", "The bands have a gap of 0.24 eV, against a gap of 0.22 eV without spin–orbit coupling.", "Within 0.3 eV of their bottom, the conduction bands have minima at a point near k = (0.57, 0.45, −0.42) (2 valleys) and at a point near k = (0.57, 0.5, −0.32) (2 valleys, 0.20 eV higher). Here k is in the reciprocal axes of the conventional cell. Valleys with a barrier of under 15 meV between them count as one.", "The undoped values hang on the gap, and the coefficient above all on the assumption that electrons and holes have the same relaxation time. At 300 and 600 K the two sets disagree even in its sign, so the bands alone don't settle it.", "The highest power factor is sought among the dopings of 10¹⁷ to 10²¹ per cm³ that give the coefficient the carriers' own sign, and leave the Fermi level within 0.5 eV of the gap. At 300 and 600 K its coefficient is under 100 μV/K in size, so the carriers' own conduction of heat would leave a poor thermoelectric."]}, "run_times": {"this_property": ["r²SCAN+SOC single point with band energies, 5 runs (12 atoms, 72 k-points): from 19 s (bands at 16 k-points) to 84 s (bands at 246 k-points) on 16 vCPUs, summing to 3.2 min.", "BoltzTraP2, band interpolation and Boltzmann transport (12 atoms, 8 bands, 551 irreducible k-points): 28 s on 4 vCPUs (AMD EPYC).", "BoltzTraP2, band interpolation and search for valleys (12 atoms, 8 bands, 551 irreducible k-points): 22 s on 4 vCPUs (AMD EPYC).", "Together these used 55 vCPU-minutes."]}}